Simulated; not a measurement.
{"formula": "SbSI", "space_group": "Pnma", "property": "refractive index and optical absorption", "method": {"name": "r²SCAN+rVV10 by independent particles, moved to HSE06's gap, without excitons, local fields, phonons or spin–orbit coupling", "program": "dft", "known_error": "In our tests on 54 crystals with direct gaps over 1.2 eV, it missed the refractive index measured below the gap by 3% on average, while Abbe numbers were about a quarter too high, and absorption near the edge was often only half the measured."}, "notes": ["Local fields would lower the index and the absorption most for light polarised perpendicular to its chains. If p, d or f levels of Sb and I form a band edge, spin–orbit coupling mixes them, which can brighten a weak or forbidden transition, though not one that parity forbids, and can shrink the spread between polarisations.", "The onsets share the error of HSE06's gap. In our tests on 150 semiconductors to which it gave 1 to 4 eV, HSE06 missed the measured gap by 0.3 eV on average, and was up to about 1 eV too narrow in ionic ones.", "Coordinates of k are in the reciprocal axes of the conventional cell.", "The remaining notes are on the crystal's structure and ground state.", "The gap in r²SCAN+rVV10 is typically 20 to 30% too narrow, by our tests.", "With spin–orbit coupling a gap in r²SCAN+rVV10 is usually too narrow, so it needn't be nearer the real one than the gap without."], "caution": "Some of these results are doubtful; see the notes after them.", "values": {"refractive_index_at_long_wavelengths": 3.08, "electronic_permittivity": 9.49, "refractive_index_at_589_nm": 3.63, "refractive_index_at_589_nm_by_polarisation": {"along a": 3.06, "along b": 4.04, "along c": 3.72}, "birefringence_at_long_wavelengths": 0.625, "birefringence_at_589_nm": 0.983, "abbe_number": null, "onset_of_direct_absorption_at_1_per_μm_eV": 2.42, "onset_above_band_gap_eV": 0.15, "onset_of_direct_absorption_at_10_per_μm_eV": 2.58, "direct_absorption_at_589_nm_per_μm": 0, "efficiency_of_an_ideal_solar_cell_0.5_μm_thick_by_direct_absorption_percent": 13.3}, "measured": ["Measured on SbSI (phase not stated): electronic permittivity 10 (along c, 295 K).", "Measured on SbSI (phase not stated): refractive index 3.8 (greatest principal value).", "Measured on SbSI (phase not stated): refractive index 3.63 (single crystal, at 633 nm, middle principal value).", "Measured on SbSI (phase not stated): refractive index 3.2 (middle principal value).", "Measured on SbSI (phase not stated): refractive index 3.2 (single crystal, middle principal value, typical value).", "Measured on SbSI (phase not stated): refractive index 2.7 (single crystal, least principal value, typical value).", "Measured on SbSI (phase not stated): refractive index 3.8 (single crystal, greatest principal value, typical value)."], "structure": {"cell": {"a": 8.635, "b": 4.087, "c": 10.226}, "sites": [["Sb", "4c", 0.1172, 0.25, 0.1241], ["S", "4c", 0.3458, 0.25, 0.455], ["I", "4c", 0.0094, 0.25, 0.673]], "relaxed_in": "r²SCAN+rVV10", "starting_structure": "a calculated one from the Materials Project"}, "ground_state": {"method": "r²SCAN+rVV10", "program": "dft", "energy_above_hull_meV_per_atom": 0, "magnetic_order": "none"}, "notes_on_the_results": {"notes": ["Every transition is moved up by 0.42 eV, which makes the least direct gap 2.39 eV, as in HSE06. The band gap in HSE06 is 2.27 eV, and without phonons nothing is absorbed between the two.", "The transition across r²SCAN+rVV10's least direct gap, at a point near k = (0.25, 0, 0.38), is weak: its Kane energy 2|p|²/m is 0.28 eV, as a mean over polarisations (0.19 along a, 0.00 along b and 0.65 along c). The first transition at that point whose mean Kane energy is 1 eV or more lies 0.13 eV higher.", "Some polarisation reaches 1 per μm at 2.40 eV, and at 2.52 eV all of them do, a spread of 0.12 eV. By axis, it is first reached at 2.47 eV along a, 2.52 eV along b and 2.40 eV along c.", "Up to 9 eV, the mean ε₂, smoothed, has a peak of 16 at 3.4 eV.", "The mean index rises by 0.8750 from 656 to 486 nm, for an Abbe number of 3.0, which doesn't count, since the crystal absorbs at or near those wavelengths.", "Sunlight (AM1.5G) offers 9.4 mA/cm² above the band gap of 2.27 eV, of which a film 500 nm thick on a mirror, with no reflection at its front, absorbs 7.3 by direct transitions. With only the radiative loss of a perfect absorber with that gap, a film's efficiency would be 13.3%.", "Spin–orbit coupling, which is left out, narrows the least direct gap by 0.23 eV, and may move the onsets by as much.", "The remaining notes are on the crystal's structure and ground state.", "The crystal's relaxation began in space group Pna2_1 with 12 atoms in the primitive cell, and ended within 0.03 Å of the higher symmetry of space group Pnma.", "Only estimates put some other structures of this formula higher, so one may still be lower. They rest on stored DFT results in the DFT code's r²SCAN, shifted by a fit to the scale of the DFT code's r²SCAN+rVV10. Only the shift depends on structures that a learned potential relaxed."]}, "run_times": {"this_property": ["HSE06 single point with band energies (12 atoms, 32 k-points, bands at 6 k-points): 40 s on 16 vCPUs (AMD EPYC).", "r²SCAN+rVV10 single point with independent-particle optics, 2 runs (12 atoms, 60 k-points): 32 s (1 k-point for the optics, 23 empty bands) and 6.5 min (64 empty bands) on 4 vCPUs (AMD EPYC).", "Together these used 39 vCPU-minutes."]}}